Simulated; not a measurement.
{"material": "amorphous Si₀.₆Ba₀.₄O₁.₆ on Si₃Ge", "family": "amorphous insulators on silicon, germanium and other cubic channels", "design": {"channel": "Si3Ge", "host": "Si", "guest": "Ba", "share": 0.4, "nitrogen": 0}, "what": "one cell of amorphous Si₀.₆Ba₀.₄O₁.₆", "formula": "Ba16O64Si24", "method": "Quenched from the melt with the learned potential PET-MAD, which also gave the vibrations, and relaxed with its cell in r²SCAN (our DFT code). The gap with vibrations is from one snapshot, so its difference from the gap at rest is noisy. A gap is at Γ. It passes over one filled level for every 20 anions, and up to as many empty ones that are spread over fewer than ten atoms. The optical permittivity is from r²SCAN in VASP.", "check_against_measurements": {"summary": "This method failed its check, against internal photoemission from one group on 12 channels and photoemission from seven groups on silicon. Between channels, a change in the insulator's conduction edge over the channel's valence edge was 0.68 eV off (root mean square), where 0.5 was allowed and predicting no change gives 0.70. A change of insulator was 0.69 eV off for electrons, against 0.64, and 0.87 for holes, against 0.92. Without silica, both were about twice as far off as predicting no change. Against internal photoemission, the conduction edges of insulators other than silica lay 0.5 eV too low on silicon, on average, and 0.5 eV too high on germanium. Barriers for holes were 0.7 eV too high on average, and Al₂O₃'s and HfO₂'s on silicon 0.9 to 2.3 eV too high. Nine of the alloy channels weren't compared, SiGe among them. The channel's gap, which the barrier for electrons subtracts, is unchecked, as are the density, the permittivity and the bonds.", "properties": {}}, "caveats": ["By our own rule, a cell is partly crystallised if its cations' strongest Bragg peak is over half a perfect crystal's. Glassy ones have 0.15 to 0.4 of it, and some lie between.", "The hybrid's gaps of these glasses can miss those of real films by about 2 eV either way. Silica's is 9.9 eV against a measured 8.9 (Afanas'ev and Stesmans, 2000)."], "quench_ps": 14.1, "partly_crystallised": false, "density_g_cm3": 3.824, "optical_permittivity_zz": 2.635, "gap_ev": {"r2scan": 4.602, "hse06": 5.607, "dielectric_dependent_pbe0": 7.554, "dielectric_dependent_pbe0_with_vibrations": 7.303}, "cations": {"Ba": {"anions_around": 6.625, "median_bond_angstrom": 2.803}, "Si": {"anions_around": 4.0, "median_bond_angstrom": 1.636}}, "largest_force_left_ev_angstrom": 0.179, "structure_from_learned_potential": {"lattice_angstrom": [[12.186, 0.0, 0.0], [0.0, 12.186, 0.0], [0.0, 0.0, 12.186]], "sites_fractional": [["Ba", 0.9931, 0.0029, 0.029], ["O", 0.058, 0.845, 0.6795], ["O", 0.0611, 0.3033, 0.049], ["Ba", 0.5657, 0.35, 0.9525], ["Si", 0.1907, 0.7487, 0.442], ["O", 0.9188, 0.3254, 0.6268], ["O", 0.4793, 0.225, 0.8112], ["Si", 0.9701, 0.4556, 0.6232], ["O", 0.0581, 0.7769, 0.4616], ["O", 0.2253, 0.8306, 0.5494], ["O", 0.4788, 0.2267, 0.5695], ["Si", 0.483, 0.049, 0.0515], ["O", 0.6458, 0.7717, 0.7523], ["O", 0.8744, 0.258, 0.4161], ["Si", 0.9474, 0.2398, 0.5248], ["Ba", 0.2644, 0.8947, 0.7735], ["Si", 0.0746, 0.4412, 0.0496], ["O", 0.7496, 0.81, 0.9407], ["Ba", 0.9353, 0.0367, 0.3569], ["Si", 0.4035, 0.3402, 0.5768], ["O", 0.3347, 0.4766, 0.2449], ["Ba", 0.5709, 0.6676, 0.9857], ["Si", 0.4108, 0.038, 0.2859], ["O", 0.7709, 0.1436, 0.7476], ["O", 0.6013, 0.842, 0.5519], ["O", 0.268, 0.2269, 0.8729], ["O", 0.4595, 0.8602, 0.72], ["Si", 0.528, 0.5405, 0.691], ["O", 0.2074, 0.1463, 0.0747], ["O", 0.7623, 0.6235, 0.8473], ["O", 0.0365, 0.4822, 0.9306], ["O", 0.209, 0.4639, 0.0564], ["Si", 0.3568, 0.207, 0.7693], ["Ba", 0.4258, 0.6267, 0.3484], ["O", 0.6007, 0.0889, 0.0049], ["Si", 0.5481, 0.7848, 0.6618], ["O", 0.8764, 0.5125, 0.7044], ["O", 0.9082, 0.1191, 0.5775], ["Si", 0.2092, 0.9124, 0.2464], ["Ba", 0.9057, 0.2789, 0.8499], ["O", 0.2777, 0.0228, 0.2993], ["Ba", 0.5797, 0.05, 0.7694], ["Si", 0.294, 0.4029, 0.1451], ["Si", 0.7233, 0.1239, 0.0762], ["Si", 0.7573, 0.7581, 0.8223], ["O", 0.3327, 0.0906, 0.7124], ["Ba", 0.2251, 0.4623, 0.8192], ["O", 0.7437, 0.9335, 0.4087], ["O", 0.4904, 0.9146, 0.0622], ["Si", 0.0926, 0.8708, 0.5534], ["Si", 0.2547, 0.1185, 0.9538], ["Ba", 0.6855, 0.8375, 0.2323], ["Si", 0.8423, 0.0607, 0.678], ["O", 0.0369, 0.1662, 0.2119], ["O", 0.6814, 0.2404, 0.1257], ["O", 0.6016, 0.0566, 0.5301], ["O", 0.2069, 0.3132, 0.2087], ["O", 0.2357, 0.8105, 0.3311], ["O", 0.0145, 0.8381, 0.8937], ["O", 0.3831, 0.0727, 0.9677], ["O", 0.3315, 0.3497, 0.4701], ["O", 0.0791, 0.9915, 0.5114], ["O", 0.8623, 0.7873, 0.7468], ["O", 0.4755, 0.45, 0.605], ["O", 0.3251, 0.311, 0.6853], ["O", 0.6232, 0.251, 0.4132], ["O", 0.5869, 0.5131, 0.1262], ["Si", 0.7631, 0.5111, 0.7724], ["O", 0.7579, 0.0273, 0.16], ["O", 0.9538, 0.4922, 0.4989], ["Si", 0.4173, 0.8497, 0.1562], ["Si", 0.9659, 0.8661, 0.7762], ["O", 0.0853, 0.9302, 0.2172], ["O", 0.3891, 0.343, 0.0783], ["O", 0.4519, 0.0992, 0.1731], ["O", 0.6297, 0.6332, 0.3149], ["O", 0.5067, 0.6601, 0.6299], ["O", 0.4593, 0.9125, 0.273], ["O", 0.8257, 0.1477, 0.9949], ["O", 0.0752, 0.2421, 0.4955], ["O", 0.4522, 0.1107, 0.3879], ["O", 0.4541, 0.7273, 0.1562], ["Ba", 0.8701, 0.3155, 0.2049], ["Si", 0.5486, 0.1651, 0.4726], ["O", 0.662, 0.5186, 0.6822], ["O", 0.4832, 0.5337, 0.8138], ["O", 0.0046, 0.4902, 0.1484], ["O", 0.752, 0.6498, 0.1377], ["Ba", 0.2416, 0.1317, 0.511], ["O", 0.9287, 0.9953, 0.7608], ["Ba", 0.9203, 0.653, 0.0144], ["Ba", 0.1448, 0.4394, 0.401], ["Si", 0.1273, 0.2281, 0.143], ["Ba", 0.7469, 0.4341, 0.4734], ["O", 0.7629, 0.9642, 0.6266], ["O", 0.7377, 0.4563, 0.2672], ["O", 0.2891, 0.8825, 0.1401], ["O", 0.0899, 0.4592, 0.6739], ["Ba", 0.5307, 0.3329, 0.2426], ["O", 0.1756, 0.0286, 0.9041], ["O", 0.7485, 0.4121, 0.8557], ["Si", 0.6795, 0.5632, 0.2121], ["Si", 0.6814, 0.9463, 0.5212], ["O", 0.2332, 0.6281, 0.4454]]}, "structure_after_r2scan": {"lattice_angstrom": [[11.688, -0.84, -0.29], [-0.84, 12.348, -0.137], [-0.29, -0.137, 11.787]], "sites_fractional": [["Ba", 0.9618, 0.9956, 0.9932], ["O", 0.9897, 0.8332, 0.6213], ["O", 0.048, 0.3323, 0.0866], ["Ba", 0.5708, 0.3308, 0.9297], ["Si", 0.1705, 0.7552, 0.4167], ["O", 0.9728, 0.3569, 0.6604], ["O", 0.4653, 0.1691, 0.7938], ["Si", 0.999, 0.4938, 0.6268], ["O", 0.0282, 0.7269, 0.4291], ["O", 0.1708, 0.8719, 0.4968], ["O", 0.5183, 0.2318, 0.5609], ["Si", 0.4634, 0.0757, 0.0753], ["O", 0.6172, 0.7395, 0.8401], ["O", 0.8705, 0.2754, 0.4602], ["Si", 0.979, 0.274, 0.5484], ["Ba", 0.2301, 0.8866, 0.7461], ["Si", 0.1072, 0.461, 0.0621], ["O", 0.8006, 0.81, 0.9869], ["Ba", 0.8322, 0.0951, 0.3513], ["Si", 0.4249, 0.3203, 0.5588], ["O", 0.3789, 0.5015, 0.2452], ["Ba", 0.5192, 0.6017, 0.0263], ["Si", 0.3758, 0.0176, 0.2956], ["O", 0.7911, 0.1443, 0.7295], ["O", 0.6142, 0.8483, 0.6463], ["O", 0.2589, 0.2191, 0.8472], ["O", 0.4349, 0.8289, 0.7723], ["Si", 0.5349, 0.532, 0.6945], ["O", 0.1556, 0.1722, 0.0435], ["O", 0.7936, 0.6247, 0.8774], ["O", 0.0555, 0.4895, 0.9398], ["O", 0.2471, 0.4608, 0.0462], ["Si", 0.3392, 0.1811, 0.741], ["Ba", 0.4712, 0.6999, 0.3456], ["O", 0.5901, 0.1356, 0.0492], ["Si", 0.5339, 0.7677, 0.7278], ["O", 0.8976, 0.5413, 0.7021], ["O", 0.9678, 0.1453, 0.5951], ["Si", 0.1667, 0.8871, 0.2025], ["Ba", 0.9141, 0.2941, 0.8726], ["O", 0.235, 0.0008, 0.2714], ["Ba", 0.6075, 0.0354, 0.8126], ["Si", 0.3293, 0.4129, 0.1483], ["Si", 0.7356, 0.1332, 0.0931], ["Si", 0.7575, 0.7494, 0.8696], ["O", 0.2741, 0.082, 0.6649], ["Ba", 0.2404, 0.443, 0.8062], ["O", 0.6427, 0.8699, 0.4193], ["O", 0.4603, 0.946, 0.0504], ["Si", 0.0234, 0.8479, 0.4902], ["Si", 0.2377, 0.1291, 0.949], ["Ba", 0.8055, 0.8204, 0.2391], ["Si", 0.8656, 0.0706, 0.6617], ["O", 0.0451, 0.1755, 0.2413], ["O", 0.7624, 0.2384, 0.1778], ["O", 0.5738, 0.0274, 0.5631], ["O", 0.2371, 0.3178, 0.2077], ["O", 0.186, 0.788, 0.2851], ["O", 0.0213, 0.827, 0.8457], ["O", 0.3679, 0.1265, 0.0023], ["O", 0.3562, 0.3156, 0.4409], ["O", 0.9654, 0.9331, 0.4179], ["O", 0.8101, 0.8009, 0.7543], ["O", 0.4976, 0.4439, 0.5872], ["O", 0.3447, 0.2964, 0.6681], ["O", 0.6279, 0.1652, 0.3927], ["O", 0.6591, 0.4748, 0.1068], ["Si", 0.7861, 0.5279, 0.7796], ["O", 0.7578, 0.0205, 0.151], ["O", 0.9612, 0.4931, 0.4952], ["Si", 0.3866, 0.854, 0.1272], ["Si", 0.9415, 0.8597, 0.7438], ["O", 0.0373, 0.884, 0.1564], ["O", 0.4256, 0.365, 0.0791], ["O", 0.4376, 0.1028, 0.2069], ["O", 0.6388, 0.6563, 0.2248], ["O", 0.4966, 0.6497, 0.6584], ["O", 0.4164, 0.9011, 0.2626], ["O", 0.7912, 0.1411, 0.9704], ["O", 0.1014, 0.2969, 0.4947], ["O", 0.4092, 0.0685, 0.4213], ["O", 0.4199, 0.7369, 0.1223], ["Ba", 0.9161, 0.4155, 0.2751], ["Si", 0.5377, 0.1243, 0.4823], ["O", 0.6762, 0.5465, 0.6923], ["O", 0.4818, 0.4921, 0.8111], ["O", 0.0833, 0.5326, 0.1693], ["O", 0.8468, 0.611, 0.1908], ["Ba", 0.1766, 0.1173, 0.4616], ["O", 0.932, 0.9926, 0.7477], ["Ba", 0.9873, 0.678, 0.0333], ["Ba", 0.2162, 0.466, 0.4112], ["Si", 0.1198, 0.2427, 0.1529], ["Ba", 0.7368, 0.404, 0.5248], ["O", 0.7856, 0.9878, 0.5698], ["O", 0.7136, 0.4792, 0.3257], ["O", 0.2514, 0.8673, 0.0985], ["O", 0.1286, 0.5364, 0.6673], ["Ba", 0.5642, 0.3143, 0.2483], ["O", 0.1755, 0.0161, 0.9022], ["O", 0.7592, 0.4103, 0.8311], ["Si", 0.7156, 0.5561, 0.2119], ["Si", 0.653, 0.927, 0.5408], ["O", 0.2608, 0.6774, 0.4505]]}, "run_times": ["r²SCAN and HSE06 on the channel's crystal in our DFT code (8 atoms): 120 s on 16 vCPUs (Intel Xeon).", "melt, quench and vibrations of the glass with PET-MAD, 6 runs (104 atoms): 977 to 2,021 s each on 4 vCPUs (AMD EPYC, Intel Xeon).", "r²SCAN relaxation of the glass in our DFT code, 6 runs (104 atoms): 149 to 1,485 s each on 16 vCPUs (AMD EPYC, Intel Xeon).", "levels of the glass in our DFT code, once with HSE06 and twice with dielectric-dependent PBE0, 6 runs (104 atoms): 160 to 282 s each on 16 vCPUs (AMD EPYC).", "melt and quench of the insulator on the channel with PET-MAD, 10 runs (221 atoms): 828 to 1,440 s each on 16 vCPUs (AMD EPYC).", "r²SCAN relaxation of the stack in our DFT code, 10 runs (221 atoms): 149 to 398 s each on 16 vCPUs (AMD EPYC, Intel Xeon)."]}